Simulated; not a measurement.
{"formula": "IrTe2S6", "space_group": "C2/m", "property": "plasma frequency and Fermi velocity", "method": {"name": "r²SCAN+rVV10", "program": "The DFT code and BoltzTraP2 26.3.1", "known_error": "In our tests on 28 metals, its plasma frequencies missed the measured ones by 13% in the median and were mostly too high, most of all in the magnets Fe and FeSn, at 1.7 and 2.6 times the measured."}, "notes": ["BoltzTraP2 interpolated the bands from 262 irreducible k-points. The sums over the Fermi surface are at 300 K, without spin–orbit coupling. The plasma frequency is Drude's, unscreened. All electrons are taken to have one mean free path λ, which isn't calculated. Correlations that make electrons heavier are left out."], "structure": {"cell": {"a": 11.667, "b": 3.6, "c": 10.677, "beta": 113.86}, "sites": [["Ir", "2a", 0, 0, 0], ["Te", "4i", 0.3409, 0, 0.6772], ["S", "4i", 0.019, 0, 0.7896], ["S", "4i", 0.3297, 0, 0.3797], ["S", "4i", 0.3546, 0, 0.919]], "relaxed_in": "r²SCAN+rVV10", "starting_structure": "a calculated one from the Alexandria database"}, "values": {"plasma_frequency_eV": 1.64, "rms_fermi_velocity_1e5_m_per_s": 3.43, "resistivity_times_mean_free_path_1e-16_ohm_m2": 65.0, "lowest_plasma_frequency_eV": 1.04, "highest_plasma_frequency_eV": 2.2, "resistivity_times_mean_free_path_along_best_axis_1e-16_ohm_m2": 36.0, "resistivity_times_mean_free_path_along_worst_axis_1e-16_ohm_m2": 161}, "ground_state": {"method": "r²SCAN+rVV10", "program": "dft", "energy_above_hull_meV_per_atom": 82, "magnetic_order": "none"}, "notes_on_the_results": {"notes": ["The plasma frequency is 2.20 eV along b, 1.46 at 3° from c and 1.04 at 3° from the normal to the bc plane, with a root mean square of 1.64. On their own k-mesh, these sums have 0.20 states per eV and atom at the Fermi level.", "The resistivity times λ is 36.0 × 10⁻¹⁶ Ω m² along b, 82.0 at 4° from c and 161 at 4° from the normal to the bc plane, with a harmonic mean of 65.0."]}, "run_times": {"this_property": ["r²SCAN+rVV10 single point with band energies, 3 runs (9 atoms, 288 k-points): from 11 s (bands at 125 k-points) to 15 s (bands at 320 k-points) on 16 vCPUs (AMD EPYC), summing to 37 s.", "BoltzTraP2, band interpolation and Boltzmann transport, 2 runs (9 atoms, 3 bands): 2 s (125 irreducible k-points) and 2 s (262 irreducible k-points) on 4 vCPUs (AMD EPYC).", "Together these used 10 vCPU-minutes."]}}